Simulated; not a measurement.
{"formula": "U2Fe3IrP4", "space_group": "P-4m2", "property": "vacancy", "of": {"defect": "U vacancy", "charge": 0}, "method": {"name": "r²SCAN supercell, relaxed in a fixed cell", "program": "dft", "known_error": "In 25 pure metals the vacancy's energy was 0.3 eV from the measured one on average and up to 1.1 eV off; no alloy or metallic compound was checked, and of magnetic compounds only two oxides, whose O vacancies were 0.3 and 0.9 eV too high."}, "notes": ["The values leave out spin–orbit coupling.", "The remaining notes are on the crystal's structure and ground state.", "r²SCAN puts the magnetic metals Cr, Fe and Co too low in energy beside many of their compounds, so one that has been made can seem unstable, most of all where that element is among its competing phases.", "A partly filled 5f shell has several states in r²SCAN, and a calculation can end in one that is up to 0.1 eV per atom above the lowest, with another gap and another ranking of the magnetic orders. In our tests, r²SCAN's volumes for metals with moments on uranium ran from 4% too small to 7% too large.", "DFT can miss strong correlation in the 5f bands of uranium, so the real states at the Fermi level may be quite different.", "r²SCAN can give a metal moments that are too large, or that the real one lacks, and can choose the wrong order."], "caution": "The crystal's structure or ground state is in some doubt; see the notes after the results.", "values": {"formation_energy_with_its_atom_put_in_its_element_eV": null, "element_as": null, "change_of_net_moment_muB": null}, "structure": {"cell": {"a": 3.977, "c": 9.019}, "sites": [["U", "2g", 0, 0.5, 0.2639], ["Fe", "1a", 0, 0, 0], ["Fe", "2g", 0, 0.5, 0.6141], ["Ir", "1b", 0.5, 0.5, 0], ["P", "1c", 0.5, 0.5, 0.5], ["P", "1d", 0, 0, 0.5], ["P", "2g", 0, 0.5, 0.8571]], "relaxed_in": "r²SCAN", "starting_structure": "a calculated one from the Alexandria database"}, "ground_state": {"method": "r²SCAN", "program": "dft", "energy_above_hull_meV_per_atom": 58, "magnetic_order": "antiferromagnetic"}, "notes_on_the_results": {"notes": ["Its energy isn't settled. It changes the moments of atoms over 5.0 Å away by up to 1.2 μB, so the supercell has left the crystal's magnetic state. In a supercell of 80 atoms that repeats every 11.2 Å, the calculation gave 3.89 eV for the vacancy, against α-U (space group Cmcm). The cell's net moment changed by 0.72 μB. A lone vacancy's energy in this crystal may be very different, so nothing here counts as a value. A learned potential (PET-OMat) gave DFT its first guess.", "The remaining notes are on the crystal's structure and ground state.", "The ground state's moments on uranium are the spins alone, without the orbital moments that spin–orbit coupling brings. The real moments on uranium, and their order, may be quite different, and in many such metals they vanish.", "In its magnetic order, a distortion strains the crystal by up to 0.3%, which is averaged out in the structure that is given."]}, "run_times": {"this_property": ["The learned potential PET-OMat, relaxations of a supercell with a vacancy (79 atoms, 1 defect position): 28 s on 16 vCPUs (Intel Xeon).", "r²SCAN relaxation in a fixed cell, 2 runs (16 k-points, spin-polarised): 7.7 min (80 atoms, 5 steps) and 7.8 min (79 atoms, 6 steps) on 16 vCPUs (Intel Xeon).", "r²SCAN single point, 3 runs (spin-polarised): from 2.8 min (20 atoms, 500 k-points) to 37 min (79 atoms, 5×5×5 k-mesh) on 16 vCPUs (Intel Xeon), summing to 45 min.", "r²SCAN single point (20 atoms, 64 k-points, spin-polarised): 58 s on 4 vCPUs (Intel Xeon).", "Together these used 16 vCPU-hours.", "Its runs, timed or not, include those on the perfect crystal, but not any shared ones behind its element's energy."]}}